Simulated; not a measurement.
{"material": "amorphous TiO₂", "defect": "Mn in place of Ti", "method": "These results are calculated by density functional theory, in the hybrid HSE06 unless a key names another functional. The film is modelled by 6 periodic cells, with no surface, which were chosen from 8 for a low energy and a wide gap. First the learned potential PET-MAD-S 1.6 quenched them from the melt at about 50 K/ps, with springs to keep hot anions from pairing. r²SCAN then aged each by keeping whichever of over 100 local disturbances lowered it, and r²SCAN+rVV10 relaxed it to zero stress. Plain r²SCAN then relaxed its atoms once more. Each site is a random Ti atom of a cell. The film only relaxes about the defect, and isn't melted or annealed with it, so an impurity that was there during growth may be bonded otherwise. Our plane-wave PAW DFT code relaxed each charge at fixed volume and spin, first in r²SCAN (500 eV) from distorted starts and from the neighbouring charges' structures, and then in HSE06 (450 eV) from the best of those, and at some sites also from the bond that two holes make in the cell with nothing added, at Γ. Spin–orbit coupling and zero-point motion are left out. Charged cells have Kumagai and Oba's correction, and vertical levels that of Gake et al., both in our own code, with the film's dielectric constants from perturbation theory in r²SCAN, at Γ in one to three of its cells. A carrier that is trapped away from the defect gets a point charge of its own, even in a neutral cell. Where such a neutral has one pair and no spin, the defect's point charge is shifted by the dipole of the ions' moves. With a distant carrier the correction is rough, and can be off by more than the error stated below.", "known_error": "In our tests, mostly on vacancies, H and main-group guests in oxides and nitrides, a site's thermodynamic level in HSE06 moved by 0.05 eV in VASP at the same structures (root mean square), by 0.2 in a cell four times as large, and by 0.2 with 60% more starts, which moved a mean of six sites by 0.1. Most hardly moved, and a few by 1 eV or more. Those starts moved HSE06's vertical levels by 0.4 eV, and formation energies in both HSE06 and r²SCAN by 0.2, apart from two sites in Si₃N₄. Where we compared them, HSE06's gaps of such cells lay from about 1.5 eV under measured ones (SiO₂ and AlN) to about 1 over (Nb₂O₅), so whether a level near an edge is in a real film's gap isn't settled.", "check_against_measurements": "In HSE06, eleven vertical levels in amorphous oxides were 0.9 eV from measured absorption, photoemission and detrapping energies (root mean square), which misses our bar of 0.6, though an absorption also has the attraction that these leave out. The error in a change was 1.2 eV, against 2.1 for predicting none. HSE06's thermodynamic levels in two silicate glasses failed against redox potentials in melts: under 80% of pairs were in order, and changes were worse than predicting none. A melt compensates each charge and these cells don't, and the errors follow the defect's charge, by about 1 eV for each unit.", "definitions": "A level is the Fermi level at which two relaxed charges are equal in energy, whatever barrier lies between them. A vertical level keeps the atoms of its first charge, and has no attraction between electron and hole. Each method's edges are its own highest filled and lowest empty levels of the same cell with nothing added. They can be tail states, and they and the film's own traps can lie on the miscoordinated atoms that a fast quench leaves. U is the level at which a charge gains an electron less that at which it loses one. It is given only at sites where every carrier is on or beside the defect, and the spin on the Mn changes in both steps with no bond between anions made or broken, so its mean needn't be the difference of the mean levels. A carrier counts as spread if under about half of it lies in a sphere of 15 atoms' volume. So small a cell can't hold a shallow, hydrogen-like state. A state with no unpaired electron is spin-restricted. Each method has its own state of each charge, which is the lowest that it found before any correction, except that one with a spread carrier has to be 0.7 eV lower to count, and one with a carrier trapped elsewhere 0.5 eV. Charges that weren't tried can be lower, as the film itself can trap further carriers. A bond is any contact within 0.45 Å of the covalent radii's sum that no third atom bridges at over 80°. But two cations, or two anions, that have two N or O neighbours in common count as bonded only if they share a filled orbital near the gap. Formation energies have the Fermi level at the method's own valence edge, and exchange atoms with δ-Mn and ω-Ti. They leave out what the glass itself gained, where undoing the defect shows a gain. If the Mn held all the change, its formal valence would be the charge plus 4. An atom's spin or share is that in its Voronoi cell. Where a state lists contacts between the film's cations, two that have an N or O neighbour in common appear only if they share a filled orbital near the gap. A real bond can be missing from that list.", "charges_tried": ["+1", "0", "−1", "−2"], "site": "2 of 6", "place_angstrom": [1.13, 3.84, 3.64], "bonds_of_the_Ti_that_was_there_in_r2scan": "O at 1.87, O at 1.90, O at 1.91, O at 1.98, O at 2.03, O at 2.08 Å", "the_host_cells_atoms_by_number_of_bonds_in_r2scan": {"O": {"2": 16, "3": 46, "4": 10}, "Ti": {"5": 8, "6": 26, "7": 2}}, "structure_before_relaxing_made_from_the_r2scan_host": {"lattice_angstrom": [[10.793, -0.065, -0.27], [-0.067, 10.968, -0.284], [-0.276, -0.288, 10.715]], "positions_angstrom": {"O1": [7.68, 6.9, 1.8], "O2": [7.91, 8.21, 5.47], "O3": [10.62, 1.47, -0.19], "O4": [2.48, 8.18, 9.56], "O5": [7.06, 0.1, 5.81], "O6": [9.34, 9.24, 10.44], "O7": [0.48, 2.34, 2.52], "O8": [8.64, 2.74, 4.87], "O9": [9.69, 10.28, 5.7], "O10": [10.11, 0.92, 4.14], "O11": [2.57, 9.88, 7.36], "O12": [8.84, 8.46, 7.78], "O13": [8.07, 4.98, 10.7], "O14": [4.33, 8.24, 6.93], "O15": [4.32, 9.82, 9.29], "O16": [4.97, 2.05, 4.67], "O17": [9.86, 8.01, 3.84], "O18": [8.25, 10.81, 8.24], "O19": [2.88, 0.3, 4.16], "O20": [3.62, 3.24, 7.32], "O21": [2.43, 6.11, 8.13], "O22": [8.29, 9.58, 2.93], "O23": [10.29, 6.23, 5.7], "O24": [3.7, 8.66, 4.06], "O25": [3.19, 6.56, 1.28], "O26": [7.42, 1.4, 3.32], "O27": [0.3, 3.58, 5.52], "O28": [8.16, 3.48, 1.76], "O29": [2.38, 2.29, 10.95], "O30": [8.43, 4.74, 6.47], "O31": [6.6, 2.62, 6.76], "O32": [1.12, 6.57, 0.01], "O33": [5.7, 4.17, 8.3], "O34": [7.05, 7.51, 9.61], "O35": [1.03, 5.68, 3.93], "O36": [1.36, 1.11, 6.26], "O37": [6.39, 9.19, 7.71], "O38": [5.96, 7.65, 3.84], "O39": [5.81, 10.2, 2.46], "O40": [5.01, 2.38, 9.98], "O41": [9.69, 2.17, 7.36], "O42": [9.18, 0.67, 1.75], "O43": [7.97, 2.4, 9.58], "O44": [7.0, 10.34, -0.1], "O45": [4.77, 6.48, 9.31], "O46": [5.75, 0.61, 8.55], "O47": [2.72, 3.16, 4.46], "O48": [0.59, 8.34, 7.14], "O49": [8.39, 5.83, 3.86], "O50": [1.73, 4.38, 1.92], "O51": [5.93, 4.85, 0.42], "O52": [4.22, 0.58, 0.74], "O53": [0.42, 10.17, 2.49], "O54": [2.4, 7.18, 5.72], "O55": [1.58, -0.3, 0.36], "O56": [0.13, 0.1, 8.54], "O57": [4.55, 3.57, 2.22], "O58": [5.46, 7.79, 1.02], "O59": [10.3, 5.99, 1.4], "O60": [1.02, 9.45, 4.84], "O61": [9.71, 6.04, 8.53], "O62": [3.93, 5.65, 4.1], "O63": [3.25, 9.34, 1.69], "O64": [4.84, 5.87, 6.65], "O65": [3.21, 4.57, 9.9], "O66": [4.19, 0.79, 6.79], "O67": [9.92, 4.03, 3.16], "O68": [1.45, 7.81, 3.03], "O69": [10.62, 3.69, 10.07], "O70": [6.11, 4.32, 4.86], "O71": [7.11, 6.44, 7.26], "O72": [6.73, 1.64, 0.95], "Ti73": [6.8, 1.71, 5.08], "Ti74": [9.37, 1.26, 8.88], "Ti75": [3.12, 1.49, 5.43], "Ti76": [2.88, 6.72, -0.52], "Ti77": [1.0, 2.9, 0.78], "Ti78": [0.69, 7.38, 4.84], "Ti79": [9.46, 4.66, 4.98], "Ti80": [4.55, 10.14, 7.52], "Ti81": [5.34, 11.38, 10.14], "Ti82": [0.75, 10.3, 6.89], "Ti83": [3.88, 4.9, 8.06], "Ti84": [4.17, 7.09, 5.09], "Ti85": [10.0, 9.93, 3.7], "Ti86": [7.85, 7.73, 3.62], "Ti87": [5.73, 7.37, 8.01], "Ti88": [4.15, 3.65, 0.41], "Ti89": [9.19, 2.19, 3.0], "Ti90": [4.51, 3.84, 3.96], "Ti91": [1.5, 6.31, 1.97], "Ti92": [8.02, 9.75, 6.44], "Ti93": [6.54, 4.63, 6.6], "Ti94": [3.15, 10.07, -0.01], "Ti95": [9.02, 6.75, 7.08], "Ti96": [10.62, 10.78, 0.53], "Ti97": [7.22, 3.37, 0.14], "Ti98": [9.9, 5.3, 10.18], "Ti99": [4.94, 8.68, 2.54], "Ti100": [7.38, 0.04, 2.01], "Ti101": [5.18, 2.3, 7.91], "Ti102": [2.29, 7.95, 7.55], "Ti103": [6.54, 6.63, 0.21], "Ti104": [10.45, 1.89, 5.76], "Ti105": [2.18, 9.62, 3.31], "Ti106": [7.88, 9.18, 9.34], "Ti107": [8.73, 5.3, 2.02], "Mn108": [1.13, 3.84, 3.64]}}, "gap_in_hse06_ev": 4.27, "gap_in_r2scan_ev": 3.01, "levels": [{"charges": "+1/0", "above_valence_edge_in_hse06_ev": 1.66, "below_conduction_edge_in_hse06_ev": 2.61, "above_valence_edge_in_r2scan_ev": 0.34, "notes_on_hse06": ["Here a carrier lies mainly on the film's atoms beyond the defect's first neighbours at charge +1, in a trap that the film has anyway or that the defect made."]}, {"charges": "0/−1", "above_valence_edge_in_hse06_ev": 2.06, "below_conduction_edge_in_hse06_ev": 2.21, "above_valence_edge_in_r2scan_ev": 1.91}, {"charges": "−1/−2", "above_valence_edge_in_hse06_ev": 2.76, "below_conduction_edge_in_hse06_ev": 1.52, "above_valence_edge_in_r2scan_ev": 2.29}], "vertical_levels": [{"from_charge": "0", "to_charge": "−1", "above_valence_edge_in_hse06_ev": 3.37, "below_conduction_edge_in_hse06_ev": 0.9}, {"from_charge": "−1", "to_charge": "0", "above_valence_edge_in_hse06_ev": 0.63, "below_conduction_edge_in_hse06_ev": 3.64}, {"from_charge": "−1", "to_charge": "−2", "above_valence_edge_in_hse06_ev": 4.11, "below_conduction_edge_in_hse06_ev": 0.16}, {"from_charge": "−2", "to_charge": "−1", "above_valence_edge_in_hse06_ev": 1.02, "below_conduction_edge_in_hse06_ev": 3.25}], "u_by_charge_in_hse06_ev": {"−1": 0.69}, "states_in_hse06": [{"charge": "+1", "unpaired_electrons": 4, "carriers": "some trapped elsewhere in the film", "lowest_of_the_charges_tried_at_fermi_levels": "below 1.66 eV", "formation_energy_in_r2scan_ev": 3.91, "correction_included_in_hse06_ev": 0.03, "bonds_of_the_added_Mn": "O at 1.90, O at 1.90, O at 1.92, O at 1.98, O at 2.06, O at 2.39 Å", "new_bonds_between_anions": ["O43–O72 at 1.43 Å"], "atoms_with_most_spin": [{"atom": "Mn108", "spin": 3.72}], "trapped_pairs": [{"what": "two holes, in a new bond", "mainly_on": [{"atom": "O43", "from_the_added_atom_angstrom": 6.5, "bonds": "O at 1.43, Ti at 1.95, Ti at 2.34, Ti at 2.38 Å"}, {"atom": "O72", "from_the_added_atom_angstrom": 5.9, "bonds": "O at 1.43, Ti at 1.98, Ti at 2.32 Å"}]}], "other_minima": [{"uncorrected_energy_over_this_in_hse06_ev": 0.94, "unpaired_electrons": 2, "carriers": "on or beside the defect"}, {"uncorrected_energy_over_this_in_hse06_ev": 1.09, "unpaired_electrons": 4, "carriers": "on or beside the defect"}], "unpaired_electrons_tried_in_either_method": [0, 2, 4], "starts": {"HSE06": 3, "r²SCAN": 15}, "largest_force_ev_per_angstrom": 0.041, "relaxed_positions_of_atoms_that_moved_over_0.15_angstrom": {"O3": [10.61, 1.6, -0.34], "O4": [2.54, 8.22, 9.76], "O5": [7.19, 0.2, 5.77], "O6": [9.45, 9.52, 10.46], "O7": [0.7, 1.84, 2.17], "O8": [8.34, 2.85, 4.7], "O10": [9.96, 0.98, 4.1], "O11": [2.49, 9.88, 7.54], "O13": [8.19, 4.91, 10.56], "O14": [4.15, 8.17, 7.12], "O19": [2.83, 0.25, 3.87], "O20": [3.86, 3.24, 7.64], "O21": [2.48, 6.13, 8.33], "O24": [3.67, 8.55, 4.16], "O25": [3.21, 6.43, 1.48], "O26": [7.16, 1.34, 3.16], "O27": [0.19, 3.46, 5.46], "O28": [7.93, 3.52, 1.68], "O29": [2.54, 2.33, 10.92], "O31": [6.54, 2.75, 6.7], "O33": [5.91, 4.35, 8.49], "O34": [7.0, 7.72, 9.62], "O35": [0.87, 5.66, 3.94], "O37": [6.24, 9.24, 7.42], "O38": [6.08, 7.55, 3.75], "O39": [5.77, 10.08, 2.66], "O40": [5.21, 2.44, 10.26], "O41": [9.64, 2.1, 7.23], "O43": [7.56, 2.36, 9.16], "O44": [7.04, 10.47, 0.08], "O46": [5.43, 0.72, 8.46], "O48": [0.55, 8.37, 7.4], "O50": [1.62, 4.22, 2.03], "O51": [5.98, 5.02, 0.49], "O52": [4.52, 0.59, 0.9], "O54": [2.2, 7.13, 5.91], "O55": [1.71, -0.14, 0.47], "O62": [3.74, 5.65, 4.27], "O65": [3.32, 4.64, 10.06], "O66": [4.14, 0.2, 6.3], "O67": [9.92, 3.82, 3.0], "O69": [10.78, 3.74, 9.97], "O70": [5.98, 4.46, 4.91], "O72": [7.73, 1.85, -0.38], "Ti74": [9.53, 1.1, 8.72], "Ti75": [3.18, 1.3, 5.2], "Ti76": [3.02, 6.76, -0.31], "Ti77": [1.15, 2.89, 0.71], "Ti78": [0.64, 7.23, 4.77], "Ti83": [3.98, 4.99, 8.27], "Ti84": [3.88, 7.04, 5.32], "Ti88": [4.25, 3.7, 0.54], "Ti89": [8.89, 2.17, 2.93], "Ti90": [4.38, 3.89, 4.06], "Ti91": [1.48, 6.18, 2.06], "Ti94": [3.27, 10.17, 0.11], "Ti96": [10.8, 11.18, 0.73], "Ti97": [7.27, 3.75, -0.05], "Ti98": [10.09, 5.31, 10.12], "Ti99": [4.92, 8.57, 2.69], "Ti100": [7.42, -0.26, 2.23], "Ti101": [5.46, 2.53, 8.16], "Ti102": [2.24, 7.94, 7.83], "Ti103": [6.52, 6.81, 0.22], "Ti104": [10.54, 1.68, 5.72], "Ti106": [8.11, 9.29, 9.43], "Mn108": [1.03, 3.63, 3.73]}}, {"charge": "0", "unpaired_electrons": 3, "carriers": "on or beside the defect", "lowest_of_the_charges_tried_at_fermi_levels": "above 1.66 eV and below 2.06 eV", "formation_energy_in_r2scan_ev": 4.25, "bonds_of_the_added_Mn": "O at 1.82, O at 1.87, O at 1.88, O at 1.91, O at 1.94, O at 1.94 Å", "atoms_with_most_spin": [{"atom": "Mn108", "spin": 2.89}], "other_minima": [{"uncorrected_energy_over_this_in_hse06_ev": 1.92, "unpaired_electrons": 3, "carriers": "some trapped elsewhere in the film"}], "unpaired_electrons_tried_in_either_method": [1, 3], "starts": {"HSE06": 2, "r²SCAN": 12}, "largest_force_ev_per_angstrom": 0.044, "relaxed_positions_of_atoms_that_moved_over_0.15_angstrom": {"O48": [0.61, 8.41, 7.35], "O50": [1.62, 4.33, 2.03], "Ti84": [4.03, 7.09, 5.17]}}, {"charge": "−1", "unpaired_electrons": 4, "carriers": "on or beside the defect", "lowest_of_the_charges_tried_at_fermi_levels": "above 2.06 eV and below 2.76 eV", "formation_energy_in_r2scan_ev": 6.16, "correction_included_in_hse06_ev": 0.05, "bonds_of_the_added_Mn": "O at 1.88, O at 1.92, O at 1.92, O at 1.97, O at 2.01, O at 2.38 Å", "atoms_with_most_spin": [{"atom": "Mn108", "spin": 3.69}], "unpaired_electrons_tried_in_either_method": [0, 2, 4], "starts": {"HSE06": 1, "r²SCAN": 12}, "largest_force_ev_per_angstrom": 0.018, "relaxed_positions_of_atoms_that_moved_over_0.15_angstrom": {"O6": [9.37, 9.41, 10.45], "O7": [0.36, 2.05, 2.32], "O48": [0.6, 8.4, 7.33], "O50": [1.61, 4.29, 2.06], "Ti84": [4.0, 7.07, 5.19], "Ti96": [10.65, 10.97, 0.59], "Mn108": [1.11, 3.77, 3.78]}}, {"charge": "−2", "unpaired_electrons": 5, "carriers": "on or beside the defect", "lowest_of_the_charges_tried_at_fermi_levels": "above 2.76 eV", "formation_energy_in_r2scan_ev": 8.44, "correction_included_in_hse06_ev": 0.14, "bonds_of_the_added_Mn": "O at 2.02, O at 2.07, O at 2.17, O at 2.18, O at 2.25, O at 2.25 Å", "atoms_with_most_spin": [{"atom": "Mn108", "spin": 4.58}], "unpaired_electrons_tried_in_either_method": [1, 3, 5], "starts": {"HSE06": 1, "r²SCAN": 13}, "largest_force_ev_per_angstrom": 0.034, "relaxed_positions_of_atoms_that_moved_over_0.15_angstrom": {"O3": [10.43, 1.46, -0.32], "O7": [0.36, 2.21, 2.26], "O11": [2.5, 9.84, 7.53], "O19": [2.82, 0.29, 3.9], "O20": [3.92, 3.16, 7.6], "O29": [2.22, 2.13, 10.74], "O33": [5.89, 4.38, 8.46], "O35": [1.09, 5.69, 3.78], "O38": [6.08, 7.72, 3.77], "O40": [4.95, 2.49, 10.21], "O43": [7.61, 2.38, 9.52], "O46": [5.43, 0.7, 8.55], "O47": [2.9, 3.08, 4.68], "O48": [0.54, 8.37, 7.32], "O50": [1.94, 4.26, 1.59], "O51": [6.01, 4.95, 0.61], "O59": [10.35, 5.84, 1.34], "O66": [4.17, 0.18, 6.37], "O68": [1.4, 7.81, 2.82], "O69": [10.47, 3.66, 9.92], "Ti74": [9.15, 1.35, 8.84], "Ti75": [3.21, 1.28, 5.29], "Ti77": [0.88, 2.89, 0.66], "Ti78": [0.7, 7.26, 4.62], "Ti83": [3.99, 4.95, 8.21], "Ti84": [3.99, 7.05, 5.18], "Ti88": [3.73, 3.59, 0.59], "Ti97": [7.05, 3.39, 0.26], "Ti101": [5.49, 2.54, 8.24], "Mn108": [1.26, 3.63, 3.64]}}]}